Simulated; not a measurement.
{"formula": "Ba3MgTa2O9", "space_group": "P-3m1", "property": "point defect", "of": {"defect": "Ti on Ta's site"}, "method": {"name": "r²SCAN supercell at one k-point, searched from several starting structures in PBEsol, corrected for its size, and set against HSE06's band edges", "program": "VASP 6.6.1, with our DFT code for the band edges and the permittivity, and pydefect 0.10.1 for the correction", "known_error": "Twenty-four acceptors' levels were 0.26 eV from measured ones on average, and mostly too deep, and localised holes were up to 0.8 eV too deep; formation energies were 0.5 eV off for Schottky and Frenkel pairs, nearly all in halides, and a like calculation of neutral oxygen vacancies was 0.8 eV off."}, "notes": ["Charges from +1 to −1 were calculated, in a supercell of 90 atoms whose images lie 10.0 Å apart. There, at one mean-value k-point, away from Γ, VASP relaxed nine defect structures with PBEsol, and then, with r²SCAN, the best at each charge that the defect held. A relaxation stops, often at its first step in the second functional, once it is predicted to gain under 4 meV more in the first or 8 meV in the second, and that gain is counted. One that runs out of steps may have up to 50 meV left. The size correction (after Kumagai and Oba) uses a static permittivity of 23 to 30 by axis.", "Where Ti has a partly filled d or f shell, its levels are less sure, since r²SCAN misplaces such a shell.", "The remaining notes are on the crystal's structure and ground state.", "In a wide-gap oxide of Ti, V, Nb, Ta, Mo or W, the gap in r²SCAN is typically 0 to 15% below the measured edge of absorption, by our tests."], "caution": "Some of these results are doubtful; see the notes after them.", "values": {"host_band_gap_eV": 4.86, "stable_charges": [1, 0, -1], "transition_levels": [{"charges": "+1/0", "above_valence_band_eV": null, "below_conduction_band_eV": null}, {"charges": "0/-1", "above_valence_band_eV": 0.97, "below_conduction_band_eV": 3.89, "kind": "hole localised at the defect"}], "formation_energy_with_fermi_level_at_valence_band_top_eV": {"+1": 0.31, "0": 0.95, "-1": 1.92}, "formation_energy_with_fermi_level_in_mid_gap_eV": -0.51, "growth_for_these_energies": {"favours_the_defect": "most", "chemical_potentials_from_elements_at_0_K_eV": {"Ti": -8.88, "Ta": -10.17}, "in_equilibrium_with": ["O₂ gas at 1000 K and 1 bar", "solid MgO from the Materials Project", "solid Ba₂TiO₄ from the Materials Project", "solid BaTiO₃ from the Materials Project"]}, "unpaired_electrons": {"+1": 0, "0": 1, "-1": 0}, "capture_of_a_carrier": {"charge_before": 0, "captures": "electron", "zero_phonon_line_eV": 3.89, "relaxation_energy_eV": 1.23, "mean_phonon_energy_meV": 54, "huang_rhys_factor": 22.8, "classical_barrier_to_nonradiative_capture_eV": 1.43, "emission_peak_if_radiative_eV": 2.66, "emission_width_at_300_K_eV": 0.69}}, "structure": {"cell": {"a": 5.781, "c": 7.103}, "sites": [["Ba", "1a", 0, 0, 0], ["Ba", "2d", "1/3", "2/3", 0.3363], ["Mg", "1b", 0, 0, 0.5], ["Ta", "2d", "1/3", "2/3", 0.823], ["O", "3e", 0.5, 0, 0], ["O", "6i", 0.1719, 0.8281, 0.6752]], "relaxed_in": "r²SCAN", "starting_structure": "a measured one from the Crystallography Open Database"}, "ground_state": {"method": "r²SCAN", "program": "our DFT code", "energy_above_hull_meV_per_atom": 0, "magnetic_order": "none"}, "notes_on_the_results": {"notes": ["Aligned by the mean electrostatic potential, HSE06's valence-band top lies 0.75 eV below r²SCAN's, and its conduction-band bottom 0.28 eV above r²SCAN's, whose gap is 3.83 eV with the supercell's settings. These values leave out spin–orbit coupling, which narrows the ground state's gap by 0.09 eV. Unless it is said below, a deep level stays put while those edges move, so its depth changes by that edge's shift.", "The level (+1/0) isn't settled, since if the localised hole comes out too deep, it comes out too near the valence band. The crossing (+1/−1) doesn't depend on that, and lies 0.80 eV above the valence-band top. At the level (0/−1) the hole is localised on a pair of O that were 2.77 Å apart. Its energy is taken from the orbital that it empties, in the distorted cell with that orbital filled, since r²SCAN would spread it out, and moves with the valence-band top from r²SCAN to HSE06.", "At a charge of −1, it has 6 O at 1.87 to 2.18 Å, where Ta had 6 O at 1.93 to 2.09 Å. At a charge of +1, it has 6 O at 1.82 to 2.23 Å, where Ta had 6 O at 1.93 to 2.09 Å, and lies 0.4 Å off the site, and two O have formed a bond of 1.52 Å. At a charge of 0 the defect has the localised hole. It is shared by two O, which close from 2.77 to 2.55 Å and hold 60% and 26% of its orbital.", "At a charge of 0 the defect can capture an electron from the conduction-band bottom, which frees 3.89 eV. The atoms then move, by 2.6 amu^½ Å in mass-weighted distance, and give 1.23 eV to phonons, so the emission peaks at 2.66 eV. Of that relaxation, 0.34 eV is the correction for the cell's size, mostly for the ions' polarisation beyond it. The motion and its forces are only those within the cell. By the forces that set off that motion, the phonons' mean energy is 54 meV, and so the Huang–Rhys factor is 23. That makes the band 0.61 eV wide at half its height in the cold, and 0.69 eV at 300 K. The two states' parabolas cross 1.4 eV up, which is the classical barrier to capture without light. Any error in HSE06's gap passes into these energies. Stiff modes rule the phonons' mean energy, so the Huang–Rhys factor is a lower bound. In our tests in GaN, this method's emission peaks were 0.15 to 0.9 eV too low.", "By this method a hole also traps itself in the perfect crystal, by 0.50 eV, so no more than the rest of its depth binds it to the defect.", "These numbers aren't settled, and are only for information. Counted from the valence-band top, the runs put the level (+1/0) at 0.64 eV.", "O₂ is taken as no richer than at 1000 K and 1 bar, and all else is at 0 K. With the Fermi level less than 2.93 eV below the conduction-band bottom its energy is below zero, so it would form until it had pushed the Fermi level back.", "The charge 0 is stable by only 0.17 eV, which is within this method's error, so it may not be stable at all. This Ti has no valence electron left to give once the defect's charge is −1, so at +1 the further holes are on the host's atoms. Only the nearest neighbours are listed, so longer bonds may be left out. In such a compound of Ta, HSE06's gap may be too wide as well as too narrow, and the levels' depths err with it. The edges' error also passes into the formation energies of charged states, and of those with a shallow or localised carrier."]}, "run_times": {"this_property": ["Our DFT code, r²SCAN single point (15 atoms, 4×4×4 k-mesh): 9 s on 4 vCPUs (AMD EPYC).", "Our DFT code, HSE06 single point with band energies (15 atoms, 36 k-points, bands at 1 k-point): 26 s on 16 vCPUs (AMD EPYC).", "Our DFT code, r²SCAN single point with band energies (15 atoms, 100 k-points, bands at 4 k-points): 12 s on 4 vCPUs (AMD EPYC).", "Our DFT code, r²SCAN DFPT Γ-point phonons, permittivity and Born charges with their ground state (15 atoms, 4×4×4 k-mesh, further k-points of its own for the field's response): 30 s on 16 vCPUs (AMD EPYC).", "pydefect, finite-size charge corrections, 15 runs: 2 to 3 s each on 4 vCPUs, summing to 39 s.", "Its runs, timed or not, include those on the perfect crystal, and any on an element, but not those behind its hull of competing phases."]}}